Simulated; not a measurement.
{"formula": "K2Cu3ZnF12", "space_group": "R-3m", "property": "magnetic ground state among collinear orders", "method": {"name": "r²SCAN", "program": "dft", "known_error": "On oxides and halides that come out as metals without a U in our tests, it told rightly whether a magnet has a net moment or is an antiferromagnet in 25 of 44, and gave moments to 32 of 38 that have no magnetic order. Its competing phases and elements may have used any of our builds. Put on one zero, their energies agreed within 0.13 meV per atom in nine of ten, but about one magnetic run in fifty ended in another state."}, "notes": ["The moments are spins alone, and a site's is that within a sphere whose radius is about 0.4 of its atom's shortest bond.", "A label such as F1 counts that element's sites, in the structure's order.", "The polarisation is averaged over about 0.1 eV.", "Without a U, r²SCAN can turn an insulating oxide or halide with moments into a metal.", "r²SCAN can give a metal moments that are too large, or that the real one lacks, and can choose the wrong order."], "caution": "Some of these results are doubtful; see the notes after them.", "values": {"magnetic_order": "ferrimagnetic", "kind_of_order_is_decided_in_this_method": false, "net_moment_μB_per_formula_unit": 1.52, "magnetisation_T": 0.069, "site_moments_μB": {"Cu": [1.05, -1.06], "F1": [0.14, 0.0], "F2": [0.09, -0.09]}, "spin_polarisation_at_fermi_level_percent": 50, "list_of_orders": [{"order": "the ground state's order (spins opposed in 2/3 of the Cu–Cu pairs at 3.60 Å, 2/3 at 6.10 Å and 2/3 at 6.23 Å)", "energy_meV_per_magnetic_atom": -9.6}, {"order": "spins opposed in 2/3 of the Cu–Cu pairs at 3.60 Å, 1/3 at 6.10 Å and 2/3 at 6.23 Å", "energy_meV_per_magnetic_atom": -9.5}, {"order": "spins opposed in 2/3 of the Cu–Cu pairs at 3.60 Å, 2/3 at 6.10 Å and 1/3 at 6.23 Å", "energy_meV_per_magnetic_atom": -4.8}, {"order": "spins opposed in none of the Cu–Cu pairs at 3.60 Å, all at 6.10 Å and none at 6.23 Å", "energy_meV_per_magnetic_atom": -3.9}, {"order": "parallel spins", "energy_meV_per_magnetic_atom": 0}]}, "structure": {"cell": {"a": 7.204, "c": 17.191}, "sites": [["K", "6c", 0, 0, 0.3662], ["Cu", "9d", 0.5, 0, 0.5], ["Zn", "3a", 0, 0, 0], ["F", "18h", 0.1296, 0.8704, 0.1868], ["F", "18h", 0.1386, 0.8614, 0.9407]], "relaxed_in": "r²SCAN", "starting_structure": "a calculated one from the Alexandria database"}, "ground_state": {"method": "r²SCAN", "program": "dft", "energy_above_hull_meV_per_atom": 5}, "notes_on_the_results": {"notes": ["By their coarse meshes of k-points, the list's energies can be several meV off.", "The magnetic order is undecided, since the lowest states are too close to rank with confidence. One of them has opposed spins and no net moment, and the values are for another. Spins are opposed in 2/3 of the Cu–Cu pairs at 3.60 Å.", "This is the lowest state found from eight collinear starts. The list's distances and energies, per Cu, are from rougher runs with fewer k-points, on the structure relaxed from parallel spins. With the two compared states relaxed and with the full k-points, this state lies 18.7 meV per Cu below parallel spins. The list leaves out further states, from −3.8 up.", "In its magnetic order, a distortion strains the crystal by up to 1.1% and shifts atoms by up to 0.05 Å, which is averaged out in the structure that is given. Before that averaging, 2/3 of Cu has 6 F (2 at 1.88, 2 at 1.90 and 2 at 1.95 Å) and 1/3 has 6 F (2 at 1.87 and 4 at 1.93 Å).", "The ground state's Fermi level lies about 0.4 eV above a gap of about 0.4 eV, with 1 electron between them for every 18 atoms. It isn't a half-metal: the majority spin has a gap of 0.79 eV, but the Fermi level lies 0.07 eV above it."]}}